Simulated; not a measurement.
{"material": "amorphous Sc₀.₅Y₀.₅O₁.₀₉N₀.₂₇ on GaN", "family": "amorphous insulators on GaN and silicon carbide", "design": {"channel": "GaN", "host": "Y", "guest": "Sc", "share": 0.5, "nitrogen": 0.2}, "what": "one periodic stack of amorphous Sc₀.₅Y₀.₅O₁.₀₉N₀.₂₇ and GaN(0001), with two interfaces", "formula": "Ga120Sc23Y23H18N134O57", "method": "Quenched from the melt with the learned potential PET-MAD, and partly relaxed in r²SCAN with the channel's inner planes held. The barriers use this stack's line-up, HSE06 edges for the channel, and dielectric-dependent PBE0 edges for the vibrating glass. The channel is two mirrored halves, whose backs are capped with hydrogen and face each other across a gap.", "check_against_measurements": {"summary": "Barriers for holes were compared with 18 photoemission values from three groups, mostly of simple oxides on GaN. A change of insulator within one group's values was 0.63 eV off, against 1.03 eV for predicting no change, but among the metal oxides alone it was hardly better than predicting no change. Barriers for electrons failed the same check (1.6 eV off, no better than no change), and oxynitrides, the interface's own dipole and the other properties are unchecked.", "properties": {"barrier for holes": {"bar": "missed, with an error in a change of 0.63 eV, where 0.5 was allowed and predicting no change gives 1.03", "least_change_taken_as_resolved": "0.65 eV"}}, "failed": {"barrier for electrons": "an error in a change of 1.63 eV, against a bar of 0.50 and 1.60 for predicting no change"}}, "known_limit": "Against 12 measured cases on GaN and SiC, ten of this method's conduction edges were within about 0.8 eV, as often high as low. MgO's was about 3 eV too low, and that of an oxide of Al and Ti 1.5 eV too high. So a change in the barrier for electrons between insulators was no better than predicting none.", "caveats": ["By our own rule, a cell is partly crystallised if its cations' strongest Bragg peak is over half a perfect crystal's. Glassy ones have 0.15 to 0.4 of it, and some lie between.", "The hybrid's gaps of these glasses can miss those of real films by about 2 eV either way. Silica's is 9.9 eV against a measured 8.9 (Afanas'ev and Stesmans, 2000), and MgO's barriers on GaN are 2.3 eV for holes and 0.1 for electrons, against a measured 1.2 and 2.8 (Supardan and colleagues, 2019)."], "quench_ps": 13.8, "partly_crystallised": false, "strongest_bragg_peak_of_the_cations": 0.277, "barriers_ev": {"electrons": 0.91, "holes": 0.056}, "r2scan_gap_at_one_k_point_ev": 1.954, "largest_force_left_ev_angstrom": 0.055, "structure_from_learned_potential": {"lattice_angstrom": [[9.567, 5.524, 0.0], [-9.567, 5.524, 0.0], [0.0, 0.0, 47.837]], "sites_fractional": [["Ga", 0.0039, 0.5017, 0.5868], ["Ga", 0.1709, 0.8391, 0.5854], ["Ga", 0.0023, 0.0019, 0.5861], ["Ga", 0.1711, 0.3366, 0.5866], ["Ga", 0.3364, 0.6699, 0.5855], ["Ga", 0.3394, 0.1719, 0.5863], ["Ga", 0.5004, 0.503, 0.5881], ["Ga", 0.6716, 0.8352, 0.5859], ["Ga", 0.5034, 0.0052, 0.5853], ["Ga", 0.6694, 0.3348, 0.5864], ["Ga", 0.8371, 0.672, 0.5857], ["Ga", 0.8367, 0.1704, 0.5871], ["N", 0.1682, 0.6698, 0.5732], ["N", 0.337, 0.0048, 0.5725], ["N", 0.1701, 0.169, 0.5737], ["N", 0.3345, 0.5024, 0.5728], ["N", 0.5046, 0.8373, 0.5732], ["N", 0.5044, 0.3366, 0.5731], ["N", 0.6685, 0.6677, 0.5729], ["N", 0.8369, 0.0041, 0.5733], ["N", 0.6719, 0.1706, 0.5729], ["N", 0.837, 0.5031, 0.5739], ["N", 0.0024, 0.837, 0.5724], ["N", 0.0042, 0.3363, 0.5733], ["Ga", 0.1666, 0.6668, 0.5322], ["Ga", 0.3338, 0.0009, 0.5319], ["Ga", 0.1673, 0.1671, 0.5324], ["Ga", 0.3337, 0.5001, 0.5323], ["Ga", 0.5008, 0.8339, 0.5322], ["Ga", 0.5007, 0.3339, 0.5324], ["Ga", 0.6662, 0.6661, 0.5323], ["Ga", 0.8337, 0.0006, 0.5323], ["Ga", 0.6678, 0.1676, 0.5322], ["Ga", 0.8339, 0.5003, 0.5325], ["Ga", 0.0, 0.8338, 0.5319], ["Ga", 0.0007, 0.3336, 0.5324], ["N", 0.0, 0.5, 0.5189], ["N", 0.1667, 0.8333, 0.5189], ["N", 0.0, 0.0, 0.5189], ["N", 0.1667, 0.3333, 0.5189], ["N", 0.3333, 0.6667, 0.5189], ["N", 0.3333, 0.1667, 0.5189], ["N", 0.5, 0.5, 0.5189], ["N", 0.6667, 0.8333, 0.5189], ["N", 0.5, 0.0, 0.5189], ["N", 0.6667, 0.3333, 0.5189], ["N", 0.8333, 0.6667, 0.5189], ["N", 0.8333, 0.1667, 0.5189], ["Ga", 0.0, 0.5, 0.4779], ["Ga", 0.1667, 0.8333, 0.4779], ["Ga", 0.0, 0.0, 0.4779], ["Ga", 0.1667, 0.3333, 0.4779], ["Ga", 0.3333, 0.6667, 0.4779], ["Ga", 0.3333, 0.1667, 0.4779], ["Ga", 0.5, 0.5, 0.4779], ["Ga", 0.6667, 0.8333, 0.4779], ["Ga", 0.5, 0.0, 0.4779], ["Ga", 0.6667, 0.3333, 0.4779], ["Ga", 0.8333, 0.6667, 0.4779], ["Ga", 0.8333, 0.1667, 0.4779], ["N", 0.1667, 0.6667, 0.4646], ["N", 0.3333, 1.0, 0.4646], ["N", 0.1667, 0.1667, 0.4646], ["N", 0.3333, 0.5, 0.4646], ["N", 0.5, 0.8333, 0.4646], ["N", 0.5, 0.3333, 0.4646], ["N", 0.6667, 0.6667, 0.4646], ["N", 0.8333, 1.0, 0.4646], ["N", 0.6667, 0.1667, 0.4646], ["N", 0.8333, 0.5, 0.4646], ["N", 0.0, 0.8333, 0.4646], ["N", 1.0, 0.3333, 0.4646], ["Ga", 0.1667, 0.6667, 0.4237], ["Ga", 0.3333, 1.0, 0.4237], ["Ga", 0.1667, 0.1667, 0.4237], ["Ga", 0.3333, 0.5, 0.4237], ["Ga", 0.5, 0.8333, 0.4237], ["Ga", 0.5, 0.3333, 0.4237], ["Ga", 0.6667, 0.6667, 0.4237], ["Ga", 0.8333, 1.0, 0.4237], ["Ga", 0.6667, 0.1667, 0.4237], ["Ga", 0.8333, 0.5, 0.4237], ["Ga", 0.0, 0.8333, 0.4237], ["Ga", 1.0, 0.3333, 0.4237], ["N", 0.0, 0.5, 0.4103], ["N", 0.1667, 0.8333, 0.4103], ["N", 0.0, 0.0, 0.4103], ["N", 0.1667, 0.3333, 0.4103], ["N", 0.3333, 0.6667, 0.4103], ["N", 0.3333, 0.1667, 0.4103], ["N", 0.5, 0.5, 0.4103], ["N", 0.6667, 0.8333, 0.4103], ["N", 0.5, 0.0, 0.4103], ["N", 0.6667, 0.3333, 0.4103], ["N", 0.8333, 0.6667, 0.4103], ["N", 0.8333, 0.1667, 0.4103], ["Ga", 0.0, 0.5, 0.3694], ["Ga", 0.1667, 0.8333, 0.3694], ["Ga", 0.0, 0.0, 0.3694], ["Ga", 0.1667, 0.3333, 0.3694], ["Ga", 0.3333, 0.6667, 0.3694], ["Ga", 0.3333, 0.1667, 0.3694], ["Ga", 0.5, 0.5, 0.3694], ["Ga", 0.6667, 0.8333, 0.3694], ["Ga", 0.5, 0.0, 0.3694], ["Ga", 0.6667, 0.3333, 0.3694], ["Ga", 0.8333, 0.6667, 0.3694], ["Ga", 0.8333, 0.1667, 0.3694], ["N", 0.1667, 0.6667, 0.356], ["N", 0.3333, 1.0, 0.356], ["N", 0.1667, 0.1667, 0.356], ["N", 0.3333, 0.5, 0.356], ["N", 0.5, 0.8333, 0.356], ["N", 0.5, 0.3333, 0.356], ["N", 0.6667, 0.6667, 0.356], ["N", 0.8333, 1.0, 0.356], ["N", 0.6667, 0.1667, 0.356], ["N", 0.8333, 0.5, 0.356], ["N", 0.0, 0.8333, 0.356], ["N", 1.0, 0.3333, 0.356], ["H", 0.3333, 1.0, 0.3347], ["H", 0.1667, 0.1667, 0.3347], ["H", 0.3333, 0.5, 0.3347], ["H", 0.5, 0.8333, 0.3347], ["H", 0.6667, 0.6667, 0.3347], ["H", 0.6667, 0.1667, 0.3347], ["H", 0.8333, 0.5, 0.3347], ["H", 0.0, 0.8333, 0.3347], ["H", 1.0, 0.3333, 0.3347], ["Ga", 0.0122, 0.496, 0.0014], ["Ga", 0.1679, 0.8354, 0.0006], ["Ga", 0.9932, 0.996, 0.9972], ["Ga", 0.1624, 0.3493, 0.0016], ["Ga", 0.3066, 0.6437, 0.9994], ["Ga", 0.3348, 0.1713, 0.0015], ["Ga", 0.4903, 0.5014, 0.9963], ["Ga", 0.6632, 0.8283, 0.9973], ["Ga", 0.4929, 0.995, 0.0067], ["Ga", 0.6626, 0.3367, 0.9999], ["Ga", 0.8413, 0.6647, 0.9955], ["Ga", 0.8291, 0.1599, 0.0012], ["N", 0.1629, 0.6726, 0.0159], ["N", 0.331, 0.0025, 0.0151], ["N", 0.1613, 0.1707, 0.0106], ["N", 0.3359, 0.5006, 0.0159], ["N", 0.4889, 0.8225, 0.0103], ["N", 0.4998, 0.3403, 0.0133], ["N", 0.6684, 0.6629, 0.0099], ["N", 0.8269, 0.9923, 0.0127], ["N", 0.6612, 0.1648, 0.0128], ["N", 0.8385, 0.4979, 0.0115], ["N", 0.9991, 0.8344, 0.0123], ["N", 0.9873, 0.3216, 0.0163], ["Ga", 0.1666, 0.6677, 0.0554], ["Ga", 0.3312, 0.9998, 0.0557], ["Ga", 0.1649, 0.1671, 0.0532], ["Ga", 0.3347, 0.5, 0.0553], ["Ga", 0.4986, 0.8292, 0.0539], ["Ga", 0.5002, 0.3356, 0.054], ["Ga", 0.667, 0.665, 0.0522], ["Ga", 0.8331, 0.9985, 0.0538], ["Ga", 0.6678, 0.1685, 0.0548], ["Ga", 0.835, 0.5012, 0.0533], ["Ga", 0.9991, 0.833, 0.0534], ["Ga", 0.9988, 0.3323, 0.0558], ["N", 0.0, 0.5, 0.0677], ["N", 0.1667, 0.8333, 0.0677], ["N", 0.0, 0.0, 0.0677], ["N", 0.1667, 0.3333, 0.0677], ["N", 0.3333, 0.6667, 0.0677], ["N", 0.3333, 0.1667, 0.0677], ["N", 0.5, 0.5, 0.0677], ["N", 0.6667, 0.8333, 0.0677], ["N", 0.5, 0.0, 0.0677], ["N", 0.6667, 0.3333, 0.0677], ["N", 0.8333, 0.6667, 0.0677], ["N", 0.8333, 0.1667, 0.0677], ["Ga", 0.0, 0.5, 0.1086], ["Ga", 0.1667, 0.8333, 0.1086], ["Ga", 0.0, 0.0, 0.1086], ["Ga", 0.1667, 0.3333, 0.1086], ["Ga", 0.3333, 0.6667, 0.1086], ["Ga", 0.3333, 0.1667, 0.1086], ["Ga", 0.5, 0.5, 0.1086], ["Ga", 0.6667, 0.8333, 0.1086], ["Ga", 0.5, 0.0, 0.1086], ["Ga", 0.6667, 0.3333, 0.1086], ["Ga", 0.8333, 0.6667, 0.1086], ["Ga", 0.8333, 0.1667, 0.1086], ["N", 0.1667, 0.6667, 0.122], ["N", 0.3333, 1.0, 0.122], ["N", 0.1667, 0.1667, 0.122], ["N", 0.3333, 0.5, 0.122], ["N", 0.5, 0.8333, 0.122], ["N", 0.5, 0.3333, 0.122], ["N", 0.6667, 0.6667, 0.122], ["N", 0.8333, 1.0, 0.122], ["N", 0.6667, 0.1667, 0.122], ["N", 0.8333, 0.5, 0.122], ["N", 0.0, 0.8333, 0.122], ["N", 1.0, 0.3333, 0.122], ["Ga", 0.1667, 0.6667, 0.1629], ["Ga", 0.3333, 1.0, 0.1629], ["Ga", 0.1667, 0.1667, 0.1629], ["Ga", 0.3333, 0.5, 0.1629], ["Ga", 0.5, 0.8333, 0.1629], ["Ga", 0.5, 0.3333, 0.1629], ["Ga", 0.6667, 0.6667, 0.1629], ["Ga", 0.8333, 1.0, 0.1629], ["Ga", 0.6667, 0.1667, 0.1629], ["Ga", 0.8333, 0.5, 0.1629], ["Ga", 0.0, 0.8333, 0.1629], ["Ga", 1.0, 0.3333, 0.1629], ["N", 0.0, 0.5, 0.1763], ["N", 0.1667, 0.8333, 0.1763], ["N", 0.0, 0.0, 0.1763], ["N", 0.1667, 0.3333, 0.1763], ["N", 0.3333, 0.6667, 0.1763], ["N", 0.3333, 0.1667, 0.1763], ["N", 0.5, 0.5, 0.1763], ["N", 0.6667, 0.8333, 0.1763], ["N", 0.5, 0.0, 0.1763], ["N", 0.6667, 0.3333, 0.1763], ["N", 0.8333, 0.6667, 0.1763], ["N", 0.8333, 0.1667, 0.1763], ["Ga", 0.0, 0.5, 0.2172], ["Ga", 0.1667, 0.8333, 0.2172], ["Ga", 0.0, 0.0, 0.2172], ["Ga", 0.1667, 0.3333, 0.2172], ["Ga", 0.3333, 0.6667, 0.2172], ["Ga", 0.3333, 0.1667, 0.2172], ["Ga", 0.5, 0.5, 0.2172], ["Ga", 0.6667, 0.8333, 0.2172], ["Ga", 0.5, 0.0, 0.2172], ["Ga", 0.6667, 0.3333, 0.2172], ["Ga", 0.8333, 0.6667, 0.2172], ["Ga", 0.8333, 0.1667, 0.2172], ["N", 0.1667, 0.6667, 0.2306], ["N", 0.3333, 1.0, 0.2306], ["N", 0.1667, 0.1667, 0.2306], ["N", 0.3333, 0.5, 0.2306], ["N", 0.5, 0.8333, 0.2306], ["N", 0.5, 0.3333, 0.2306], ["N", 0.6667, 0.6667, 0.2306], ["N", 0.8333, 1.0, 0.2306], ["N", 0.6667, 0.1667, 0.2306], ["N", 0.8333, 0.5, 0.2306], ["N", 0.0, 0.8333, 0.2306], ["N", 1.0, 0.3333, 0.2306], ["H", 0.3333, 1.0, 0.2519], ["H", 0.1667, 0.1667, 0.2519], ["H", 0.3333, 0.5, 0.2519], ["H", 0.5, 0.8333, 0.2519], ["H", 0.6667, 0.6667, 0.2519], ["H", 0.6667, 0.1667, 0.2519], ["H", 0.8333, 0.5, 0.2519], ["H", 0.0, 0.8333, 0.2519], ["H", 1.0, 0.3333, 0.2519], ["Sc", 0.7817, 0.2888, 0.9425], ["Y", 0.8818, 0.6582, 0.712], ["O", 0.1995, 0.8414, 0.9627], ["Y", 0.034, 0.6822, 0.6508], ["N", 0.1986, 0.6893, 0.6831], ["N", 0.0503, 0.8159, 0.9079], ["O", 0.0051, 0.3133, 0.6762], ["N", 0.7125, 0.5749, 0.8278], ["Y", 0.1961, 0.5176, 0.6513], ["Y", 0.9668, 0.404, 0.7619], ["O", 0.8765, 0.7856, 0.7833], ["O", 0.3416, 0.0206, 0.6724], ["O", 0.6886, 0.6693, 0.6809], ["O", 0.677, 0.3297, 0.626], ["O", 0.8575, 0.8403, 0.726], ["O", 0.5051, 0.6386, 0.731], ["Sc", 0.5115, 0.6818, 0.9328], ["O", 0.6828, 0.8392, 0.6249], ["O", 0.3264, 0.4798, 0.6816], ["N", 0.2678, 0.2217, 0.9149], ["Sc", 0.8636, 0.7919, 0.9277], ["O", 0.5799, 0.9719, 0.7936], ["O", 0.1288, 0.3626, 0.8848], ["Y", 0.1987, 0.4118, 0.9343], ["Y", 0.0777, 0.6606, 0.9363], ["O", 0.4493, 0.6518, 0.8578], ["O", 0.0372, 0.8075, 0.831], ["O", 0.9618, 0.4308, 0.9261], ["O", 0.3019, 0.9167, 0.8036], ["N", 0.704, 0.1597, 0.909], ["Y", 0.4198, 0.8155, 0.8228], ["O", 0.8477, 0.5094, 0.6748], ["Y", 0.7513, 0.5477, 0.7758], ["O", 0.3417, 0.1705, 0.626], ["Y", 0.3701, 0.4935, 0.7645], ["Sc", 0.8313, 0.8381, 0.649], ["O", 0.6556, 0.3422, 0.9611], ["N", 0.3008, 0.6206, 0.9181], ["O", 0.7942, 0.2863, 0.8452], ["N", 0.6773, 0.1859, 0.6768], ["O", 0.1567, 0.9485, 0.7232], ["Sc", 0.9984, 0.1646, 0.6475], ["O", 0.5099, 0.8035, 0.6888], ["O", 0.3452, 0.3437, 0.7264], ["N", 0.4377, 0.3542, 0.7875], ["O", 0.1858, 0.475, 0.738], ["Y", 0.2884, 0.1471, 0.7462], ["N", 0.0264, 0.5605, 0.8652], ["Sc", 0.754, 0.009, 0.9307], ["O", 0.1568, 0.1585, 0.6729], ["Y", 0.1617, 0.1901, 0.8775], ["O", 0.6645, 0.6757, 0.9093], ["O", 0.169, 0.327, 0.6265], ["O", 0.0099, 0.4994, 0.6264], ["Y", 0.3373, 0.1535, 0.8113], ["Y", 0.9318, 0.018, 0.766], ["O", 0.3262, 0.2689, 0.8465], ["O", 0.5721, 0.8718, 0.9081], ["Sc", 0.8501, 0.7852, 0.8237], ["Y", 0.921, 0.3419, 0.8836], ["Sc", 0.8527, 0.4862, 0.8356], ["O", 0.403, 0.6181, 0.8013], ["O", 0.358, 0.1582, 0.9642], ["Y", 0.672, 0.8194, 0.8738], ["Y", 0.8248, 0.1464, 0.706], ["O", 0.8828, 0.6654, 0.9573], ["N", 0.1534, 0.4958, 0.9747], ["N", 0.0281, 0.1477, 0.7281], ["O", 0.8467, 0.6855, 0.6251], ["O", 0.8596, 0.9627, 0.9033], ["O", 0.5084, 0.0154, 0.6238], ["O", 0.3395, 0.68, 0.6241], ["O", 0.3568, 0.8168, 0.7359], ["Sc", 0.3435, 0.3344, 0.6489], ["O", 0.6613, 0.8366, 0.9583], ["Sc", 0.2628, 0.6047, 0.8777], ["Y", 0.6271, 0.2863, 0.7121], ["O", 0.0051, 0.8433, 0.6728], ["Sc", 0.1838, 0.0096, 0.6479], ["Sc", 0.5282, 0.9975, 0.8883], ["O", 0.8574, 0.1897, 0.6255], ["Sc", 0.3317, 0.66, 0.7108], ["N", 0.1482, 0.0483, 0.7836], ["Sc", 0.526, 0.9728, 0.7538], ["Sc", 0.8353, 0.3292, 0.6516], ["Sc", 0.1659, 0.324, 0.7083], ["Sc", 0.2779, 0.8884, 0.7045], ["O", 0.8632, 0.4555, 0.7957], ["O", 0.6688, 0.4961, 0.7288], ["O", 0.8113, 0.9357, 0.8356], ["Y", 0.1779, 0.0122, 0.9392], ["O", 0.311, 0.8192, 0.8673], ["Y", 0.4739, 0.3378, 0.9379], ["N", 0.4348, 0.4944, 0.9574], ["O", 0.805, 0.2947, 0.7333], ["Y", 0.7617, 0.1022, 0.8202], ["Y", 0.6706, 0.5096, 0.6473], ["Sc", 0.5093, 0.4958, 0.7038], ["Sc", 0.6686, 0.809, 0.7112], ["O", 0.5919, 0.9646, 0.853], ["O", 0.9836, 0.9712, 0.9582], ["Sc", 0.5141, 0.157, 0.6502], ["O", 0.911, 0.1907, 0.7852], ["N", 0.4845, 0.4841, 0.6263], ["Y", 0.475, 0.4944, 0.8291], ["O", 0.5089, 0.3443, 0.6767], ["O", 0.1656, 0.8551, 0.6234], ["O", 0.948, 0.6063, 0.7499], ["O", 0.8289, 0.1597, 0.9624], ["O", 0.4681, 0.1103, 0.7376], ["Sc", 0.108, 0.851, 0.7894], ["Y", 0.5134, 0.8484, 0.6458], ["Sc", 0.1058, 0.7698, 0.8682], ["O", 0.9999, 0.0012, 0.6258], ["O", 0.8495, 0.9902, 0.6768], ["O", 0.6917, 0.9731, 0.7353], ["Sc", 0.0172, 0.9925, 0.7026]]}, "structure_after_r2scan": {"lattice_angstrom": [[9.567, 5.524, 0.0], [-9.567, 5.524, 0.0], [0.0, 0.0, 47.837]], "sites_fractional": [["Ga", 0.0052, 0.5021, 0.5871], ["Ga", 0.1717, 0.8393, 0.5855], ["Ga", 0.0033, 0.002, 0.5863], ["Ga", 0.1723, 0.3368, 0.5869], ["Ga", 0.337, 0.6697, 0.5857], ["Ga", 0.3404, 0.1716, 0.5865], ["Ga", 0.5017, 0.5025, 0.5885], ["Ga", 0.672, 0.8353, 0.5866], ["Ga", 0.5048, 0.0054, 0.5853], ["Ga", 0.671, 0.3351, 0.5866], ["Ga", 0.8383, 0.6725, 0.586], ["Ga", 0.8381, 0.1708, 0.5872], ["N", 0.1691, 0.6701, 0.5732], ["N", 0.3382, 0.0049, 0.5726], ["N", 0.1712, 0.1692, 0.5738], ["N", 0.3357, 0.5024, 0.573], ["N", 0.5053, 0.8372, 0.5733], ["N", 0.5056, 0.3361, 0.5731], ["N", 0.6699, 0.6687, 0.5732], ["N", 0.8376, 0.004, 0.5735], ["N", 0.6733, 0.1711, 0.5729], ["N", 0.8384, 0.5036, 0.574], ["N", 0.0034, 0.8374, 0.5725], ["N", 0.0056, 0.3369, 0.5734], ["Ga", 0.1667, 0.6668, 0.5324], ["Ga", 0.334, 0.001, 0.532], ["Ga", 0.1674, 0.1672, 0.5326], ["Ga", 0.3338, 0.5, 0.5325], ["Ga", 0.5009, 0.8338, 0.5323], ["Ga", 0.5008, 0.334, 0.5326], ["Ga", 0.6665, 0.6664, 0.5326], ["Ga", 0.8337, 0.0006, 0.5326], ["Ga", 0.668, 0.1676, 0.5323], ["Ga", 0.834, 0.5005, 0.5327], ["Ga", 0.0001, 0.8338, 0.532], ["Ga", 0.001, 0.3339, 0.5326], ["N", 0.0, 0.5, 0.5189], ["N", 0.1667, 0.8333, 0.5189], ["N", 0.0, 0.0, 0.5189], ["N", 0.1667, 0.3333, 0.5189], ["N", 0.3333, 0.6667, 0.5189], ["N", 0.3333, 0.1667, 0.5189], ["N", 0.5, 0.5, 0.5189], ["N", 0.6667, 0.8333, 0.5189], ["N", 0.5, 0.0, 0.5189], ["N", 0.6667, 0.3333, 0.5189], ["N", 0.8333, 0.6667, 0.5189], ["N", 0.8333, 0.1667, 0.5189], ["Ga", 0.0, 0.5, 0.4779], ["Ga", 0.1667, 0.8333, 0.4779], ["Ga", 0.0, 0.0, 0.4779], ["Ga", 0.1667, 0.3333, 0.4779], ["Ga", 0.3333, 0.6667, 0.4779], ["Ga", 0.3333, 0.1667, 0.4779], ["Ga", 0.5, 0.5, 0.4779], ["Ga", 0.6667, 0.8333, 0.4779], ["Ga", 0.5, 0.0, 0.4779], ["Ga", 0.6667, 0.3333, 0.4779], ["Ga", 0.8333, 0.6667, 0.4779], ["Ga", 0.8333, 0.1667, 0.4779], ["N", 0.1667, 0.6667, 0.4646], ["N", 0.3333, 1.0, 0.4646], ["N", 0.1667, 0.1667, 0.4646], ["N", 0.3333, 0.5, 0.4646], ["N", 0.5, 0.8333, 0.4646], ["N", 0.5, 0.3333, 0.4646], ["N", 0.6667, 0.6667, 0.4646], ["N", 0.8333, 1.0, 0.4646], ["N", 0.6667, 0.1667, 0.4646], ["N", 0.8333, 0.5, 0.4646], ["N", 0.0, 0.8333, 0.4646], ["N", 1.0, 0.3333, 0.4646], ["Ga", 0.1667, 0.6667, 0.4237], ["Ga", 0.3333, 1.0, 0.4237], ["Ga", 0.1667, 0.1667, 0.4237], ["Ga", 0.3333, 0.5, 0.4237], ["Ga", 0.5, 0.8333, 0.4237], ["Ga", 0.5, 0.3333, 0.4237], ["Ga", 0.6667, 0.6667, 0.4237], ["Ga", 0.8333, 1.0, 0.4237], ["Ga", 0.6667, 0.1667, 0.4237], ["Ga", 0.8333, 0.5, 0.4237], ["Ga", 0.0, 0.8333, 0.4237], ["Ga", 1.0, 0.3333, 0.4237], ["N", 0.0, 0.5, 0.4103], ["N", 0.1667, 0.8333, 0.4103], ["N", 0.0, 0.0, 0.4103], ["N", 0.1667, 0.3333, 0.4103], ["N", 0.3333, 0.6667, 0.4103], ["N", 0.3333, 0.1667, 0.4103], ["N", 0.5, 0.5, 0.4103], ["N", 0.6667, 0.8333, 0.4103], ["N", 0.5, 0.0, 0.4103], ["N", 0.6667, 0.3333, 0.4103], ["N", 0.8333, 0.6667, 0.4103], ["N", 0.8333, 0.1667, 0.4103], ["Ga", 0.0, 0.5, 0.3694], ["Ga", 0.1667, 0.8333, 0.3694], ["Ga", 0.0, 0.0, 0.3694], ["Ga", 0.1667, 0.3333, 0.3694], ["Ga", 0.3333, 0.6667, 0.3694], ["Ga", 0.3333, 0.1667, 0.3694], ["Ga", 0.5, 0.5, 0.3694], ["Ga", 0.6667, 0.8333, 0.3694], ["Ga", 0.5, 0.0, 0.3694], ["Ga", 0.6667, 0.3333, 0.3694], ["Ga", 0.8333, 0.6667, 0.3694], ["Ga", 0.8333, 0.1667, 0.3694], ["N", 0.1667, 0.6667, 0.356], ["N", 0.3333, 1.0, 0.356], ["N", 0.1667, 0.1667, 0.356], ["N", 0.3333, 0.5, 0.356], ["N", 0.5, 0.8333, 0.356], ["N", 0.5, 0.3333, 0.356], ["N", 0.6667, 0.6667, 0.356], ["N", 0.8333, 1.0, 0.356], ["N", 0.6667, 0.1667, 0.356], ["N", 0.8333, 0.5, 0.356], ["N", 0.0, 0.8333, 0.356], ["N", 1.0, 0.3333, 0.356], ["H", 0.3333, 1.0, 0.3347], ["H", 0.1667, 0.1667, 0.3347], ["H", 0.3333, 0.5, 0.3347], ["H", 0.5, 0.8333, 0.3347], ["H", 0.6667, 0.6667, 0.3347], ["H", 0.6667, 0.1667, 0.3347], ["H", 0.8333, 0.5, 0.3347], ["H", 0.0, 0.8333, 0.3347], ["H", 1.0, 0.3333, 0.3347], ["Ga", 0.0111, 0.4938, 0.0011], ["Ga", 0.1662, 0.8321, 0.0003], ["Ga", 0.9923, 0.9934, 0.9974], ["Ga", 0.1617, 0.3475, 0.0013], ["Ga", 0.3045, 0.6409, 0.9993], ["Ga", 0.3336, 0.1686, 0.0011], ["Ga", 0.4885, 0.4995, 0.9965], ["Ga", 0.6621, 0.8265, 0.9975], ["Ga", 0.4915, 0.9937, 0.0063], ["Ga", 0.6608, 0.3352, 0.9997], ["Ga", 0.8403, 0.663, 0.9954], ["Ga", 0.8272, 0.1581, 0.001], ["N", 0.1618, 0.67, 0.0159], ["N", 0.3292, 0.9998, 0.0149], ["N", 0.1606, 0.1687, 0.0106], ["N", 0.3341, 0.4989, 0.0161], ["N", 0.4883, 0.8214, 0.0106], ["N", 0.498, 0.3378, 0.0133], ["N", 0.6678, 0.6614, 0.0101], ["N", 0.8262, 0.9913, 0.0127], ["N", 0.6599, 0.1636, 0.0129], ["N", 0.8374, 0.4962, 0.0114], ["N", 0.9982, 0.8321, 0.0125], ["N", 0.9863, 0.3194, 0.0161], ["Ga", 0.1665, 0.6676, 0.0553], ["Ga", 0.3311, 0.9996, 0.0554], ["Ga", 0.1647, 0.167, 0.053], ["Ga", 0.3345, 0.4999, 0.0553], ["Ga", 0.4983, 0.829, 0.0537], ["Ga", 0.4998, 0.3353, 0.0539], ["Ga", 0.6671, 0.6648, 0.0521], ["Ga", 0.833, 0.9985, 0.0536], ["Ga", 0.6676, 0.1684, 0.0546], ["Ga", 0.835, 0.5009, 0.053], ["Ga", 0.999, 0.8325, 0.0533], ["Ga", 0.9987, 0.3321, 0.0556], ["N", 0.0, 0.5, 0.0677], ["N", 0.1667, 0.8333, 0.0677], ["N", 0.0, 0.0, 0.0677], ["N", 0.1667, 0.3333, 0.0677], ["N", 0.3333, 0.6667, 0.0677], ["N", 0.3333, 0.1667, 0.0677], ["N", 0.5, 0.5, 0.0677], ["N", 0.6667, 0.8333, 0.0677], ["N", 0.5, 0.0, 0.0677], ["N", 0.6667, 0.3333, 0.0677], ["N", 0.8333, 0.6667, 0.0677], ["N", 0.8333, 0.1667, 0.0677], ["Ga", 0.0, 0.5, 0.1086], ["Ga", 0.1667, 0.8333, 0.1086], ["Ga", 0.0, 0.0, 0.1086], ["Ga", 0.1667, 0.3333, 0.1086], ["Ga", 0.3333, 0.6667, 0.1086], ["Ga", 0.3333, 0.1667, 0.1086], ["Ga", 0.5, 0.5, 0.1086], ["Ga", 0.6667, 0.8333, 0.1086], ["Ga", 0.5, 0.0, 0.1086], ["Ga", 0.6667, 0.3333, 0.1086], ["Ga", 0.8333, 0.6667, 0.1086], ["Ga", 0.8333, 0.1667, 0.1086], ["N", 0.1667, 0.6667, 0.122], ["N", 0.3333, 1.0, 0.122], ["N", 0.1667, 0.1667, 0.122], ["N", 0.3333, 0.5, 0.122], ["N", 0.5, 0.8333, 0.122], ["N", 0.5, 0.3333, 0.122], ["N", 0.6667, 0.6667, 0.122], ["N", 0.8333, 1.0, 0.122], ["N", 0.6667, 0.1667, 0.122], ["N", 0.8333, 0.5, 0.122], ["N", 0.0, 0.8333, 0.122], ["N", 1.0, 0.3333, 0.122], ["Ga", 0.1667, 0.6667, 0.1629], ["Ga", 0.3333, 1.0, 0.1629], ["Ga", 0.1667, 0.1667, 0.1629], ["Ga", 0.3333, 0.5, 0.1629], ["Ga", 0.5, 0.8333, 0.1629], ["Ga", 0.5, 0.3333, 0.1629], ["Ga", 0.6667, 0.6667, 0.1629], ["Ga", 0.8333, 1.0, 0.1629], ["Ga", 0.6667, 0.1667, 0.1629], ["Ga", 0.8333, 0.5, 0.1629], ["Ga", 0.0, 0.8333, 0.1629], ["Ga", 1.0, 0.3333, 0.1629], ["N", 0.0, 0.5, 0.1763], ["N", 0.1667, 0.8333, 0.1763], ["N", 0.0, 0.0, 0.1763], ["N", 0.1667, 0.3333, 0.1763], ["N", 0.3333, 0.6667, 0.1763], ["N", 0.3333, 0.1667, 0.1763], ["N", 0.5, 0.5, 0.1763], ["N", 0.6667, 0.8333, 0.1763], ["N", 0.5, 0.0, 0.1763], ["N", 0.6667, 0.3333, 0.1763], ["N", 0.8333, 0.6667, 0.1763], ["N", 0.8333, 0.1667, 0.1763], ["Ga", 0.0, 0.5, 0.2172], ["Ga", 0.1667, 0.8333, 0.2172], ["Ga", 0.0, 0.0, 0.2172], ["Ga", 0.1667, 0.3333, 0.2172], ["Ga", 0.3333, 0.6667, 0.2172], ["Ga", 0.3333, 0.1667, 0.2172], ["Ga", 0.5, 0.5, 0.2172], ["Ga", 0.6667, 0.8333, 0.2172], ["Ga", 0.5, 0.0, 0.2172], ["Ga", 0.6667, 0.3333, 0.2172], ["Ga", 0.8333, 0.6667, 0.2172], ["Ga", 0.8333, 0.1667, 0.2172], ["N", 0.1667, 0.6667, 0.2306], ["N", 0.3333, 1.0, 0.2306], ["N", 0.1667, 0.1667, 0.2306], ["N", 0.3333, 0.5, 0.2306], ["N", 0.5, 0.8333, 0.2306], ["N", 0.5, 0.3333, 0.2306], ["N", 0.6667, 0.6667, 0.2306], ["N", 0.8333, 1.0, 0.2306], ["N", 0.6667, 0.1667, 0.2306], ["N", 0.8333, 0.5, 0.2306], ["N", 0.0, 0.8333, 0.2306], ["N", 1.0, 0.3333, 0.2306], ["H", 0.3333, 1.0, 0.2519], ["H", 0.1667, 0.1667, 0.2519], ["H", 0.3333, 0.5, 0.2519], ["H", 0.5, 0.8333, 0.2519], ["H", 0.6667, 0.6667, 0.2519], ["H", 0.6667, 0.1667, 0.2519], ["H", 0.8333, 0.5, 0.2519], ["H", 0.0, 0.8333, 0.2519], ["H", 1.0, 0.3333, 0.2519], ["Sc", 0.7716, 0.2834, 0.942], ["Y", 0.8916, 0.6688, 0.7125], ["O", 0.1956, 0.8346, 0.9624], ["Y", 0.0394, 0.6854, 0.6514], ["N", 0.2058, 0.6924, 0.6835], ["N", 0.049, 0.8165, 0.9071], ["O", 0.0081, 0.315, 0.6761], ["N", 0.7011, 0.552, 0.8257], ["Y", 0.1981, 0.5182, 0.6521], ["Y", 0.9702, 0.3665, 0.7647], ["O", 0.8462, 0.7763, 0.7837], ["O", 0.3469, 0.0196, 0.6716], ["O", 0.6942, 0.6717, 0.6814], ["O", 0.6819, 0.3324, 0.6261], ["O", 0.8631, 0.846, 0.7257], ["O", 0.5088, 0.637, 0.7312], ["Sc", 0.5058, 0.6759, 0.9333], ["O", 0.6814, 0.8402, 0.6255], ["O", 0.3309, 0.4806, 0.6819], ["N", 0.2532, 0.2223, 0.917], ["Sc", 0.861, 0.7908, 0.9278], ["O", 0.5742, 0.9653, 0.7946], ["O", 0.118, 0.3546, 0.8856], ["Y", 0.19, 0.4058, 0.9341], ["Y", 0.0746, 0.6561, 0.9349], ["O", 0.4443, 0.6364, 0.8584], ["O", 0.007, 0.7538, 0.8288], ["O", 0.9548, 0.4246, 0.9267], ["O", 0.282, 0.8942, 0.8045], ["N", 0.6905, 0.1519, 0.9088], ["Y", 0.4112, 0.8043, 0.8224], ["O", 0.8539, 0.5121, 0.6751], ["Y", 0.761, 0.548, 0.7749], ["O", 0.3439, 0.1714, 0.6261], ["Y", 0.3709, 0.4883, 0.7646], ["Sc", 0.8329, 0.84, 0.6494], ["O", 0.6497, 0.341, 0.9611], ["N", 0.296, 0.6149, 0.9181], ["O", 0.8031, 0.2866, 0.8434], ["N", 0.6813, 0.1881, 0.6771], ["O", 0.1671, 0.9588, 0.7214], ["Sc", 0.0015, 0.166, 0.6476], ["O", 0.5141, 0.8045, 0.6893], ["O", 0.3505, 0.3418, 0.7263], ["N", 0.4035, 0.3234, 0.7877], ["O", 0.1885, 0.4704, 0.739], ["Y", 0.2922, 0.1486, 0.7481], ["N", 0.0282, 0.5575, 0.8668], ["Sc", 0.7437, 0.0038, 0.9308], ["O", 0.1608, 0.1613, 0.6731], ["Y", 0.1416, 0.1761, 0.8794], ["O", 0.6613, 0.6711, 0.9102], ["O", 0.1735, 0.3292, 0.6266], ["O", 0.0137, 0.5025, 0.6267], ["Y", 0.3041, 0.1234, 0.8125], ["Y", 0.9232, 0.9995, 0.7657], ["O", 0.3006, 0.2466, 0.8474], ["O", 0.5648, 0.8638, 0.9087], ["Sc", 0.8337, 0.7654, 0.8238], ["Y", 0.9135, 0.3391, 0.8834], ["Sc", 0.8636, 0.4917, 0.8335], ["O", 0.3973, 0.6051, 0.8021], ["O", 0.3568, 0.152, 0.964], ["Y", 0.6625, 0.8075, 0.8745], ["Y", 0.8268, 0.1459, 0.7057], ["O", 0.881, 0.6637, 0.9573], ["N", 0.1514, 0.4939, 0.9748], ["N", 0.0272, 0.1517, 0.7287], ["O", 0.8496, 0.6873, 0.6253], ["O", 0.8551, 0.9605, 0.9043], ["O", 0.5129, 0.0173, 0.6236], ["O", 0.3395, 0.6785, 0.6241], ["O", 0.3629, 0.8176, 0.7366], ["Sc", 0.3479, 0.3367, 0.6492], ["O", 0.6561, 0.8326, 0.9587], ["Sc", 0.2576, 0.5956, 0.8778], ["Y", 0.633, 0.2885, 0.7125], ["O", 0.0067, 0.8452, 0.6729], ["Sc", 0.1874, 0.0106, 0.6483], ["Sc", 0.5151, 0.9825, 0.888], ["O", 0.8614, 0.1921, 0.6255], ["Sc", 0.3343, 0.6609, 0.7116], ["N", 0.13, 0.0212, 0.7823], ["Sc", 0.5304, 0.9737, 0.7543], ["Sc", 0.8405, 0.3325, 0.6519], ["Sc", 0.1699, 0.324, 0.7085], ["Sc", 0.2919, 0.8989, 0.7053], ["O", 0.8827, 0.4593, 0.7934], ["O", 0.6796, 0.4995, 0.7293], ["O", 0.8072, 0.9219, 0.8382], ["Y", 0.1752, 0.0077, 0.9392], ["O", 0.308, 0.8126, 0.8674], ["Y", 0.4662, 0.3343, 0.9379], ["N", 0.4304, 0.4903, 0.9581], ["O", 0.8107, 0.2956, 0.7344], ["Y", 0.7555, 0.0874, 0.8222], ["Y", 0.6766, 0.512, 0.648], ["Sc", 0.5126, 0.4952, 0.7041], ["Sc", 0.6699, 0.8078, 0.7117], ["O", 0.585, 0.952, 0.8532], ["O", 0.9821, 0.9661, 0.9588], ["Sc", 0.5187, 0.1596, 0.65], ["O", 0.9056, 0.1717, 0.7871], ["N", 0.4907, 0.4851, 0.6266], ["Y", 0.4608, 0.4718, 0.8293], ["O", 0.5139, 0.3462, 0.6767], ["O", 0.1675, 0.8563, 0.6234], ["O", 0.9713, 0.6645, 0.7536], ["O", 0.8197, 0.1556, 0.9623], ["O", 0.4703, 0.1074, 0.7367], ["Sc", 0.0877, 0.819, 0.7861], ["Y", 0.5093, 0.8473, 0.6463], ["Sc", 0.1025, 0.7634, 0.867], ["O", 0.0022, 0.0024, 0.6259], ["O", 0.8561, 0.9953, 0.6767], ["O", 0.6943, 0.9735, 0.7354], ["Sc", 0.0244, 0.9993, 0.7027]]}, "definitions": "The barrier for holes is the channel's valence edge less the insulator's, and that for electrons is the insulator's conduction edge less the channel's. By our own rule, the glass's valence edge passes over one filled level for every 20 anions, which in oxides usually puts it 0.2 to 0.7 eV under the highest, and with nitrogen can put it further. Its conduction edge passes over up to as many empty levels that are spread over fewer than ten atoms.", "run_times": ["r²SCAN and HSE06 on the channel's crystal (4 atoms): 11 s on 16 vCPUs (Intel Xeon).", "melt, quench and vibrations of the glass with PET-MAD, 6 runs (104 atoms): 1,481 to 5,841 s each on 4 vCPUs (AMD EPYC).", "r²SCAN relaxation of the glass in the DFT code, 6 runs (104 atoms): 100 to 477 s each on 16 vCPUs (AMD EPYC).", "levels of the glass in the DFT code, once with HSE06 and twice with dielectric-dependent PBE0, 6 runs (104 atoms): 223 to 449 s each on 16 vCPUs (AMD EPYC, Intel Xeon).", "melt and quench of the insulator on the channel with PET-MAD, 10 runs (285 atoms): 625 to 1,804 s each on 16 vCPUs (AMD EPYC, Intel Xeon).", "r²SCAN relaxation of the stack in the DFT code, 10 runs (375 atoms): 443 to 846 s each on 16 vCPUs (Intel Xeon)."]}